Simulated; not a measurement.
{"formula": "Ca4Au3Zn", "space_group": "Pmm2", "property": "relaxed structure and formation energy", "method": {"name": "r²SCAN", "program": "our DFT code", "known_error": "On alloys and other crystals with few anions or none in our tests, it missed measured formation enthalpies by 0.05 eV per atom and volumes by 1.5% on average. Its competing phases and elements may have used any of our builds. Put on one zero, their energies agreed within 0.13 meV per atom in nine of ten, but about one magnetic run in fifty ended in another state."}, "notes": ["A learned potential took the relaxation's first steps, and DFT finished it. No distortion of lower symmetry was looked for, except any that an order of spins or orbitals brings, so the crystal may be unstable against one.", "The values with spin–orbit coupling rest on a further run, with no atom moved. All the others leave it out. In our tests on six compounds, our DFT code and VASP differed by 0.01 eV per atom on average in the coupling's effect on the formation energy.", "The hull is built from a list of measured and predicted phases of these elements, in the same method. Most of those were relaxed by a learned potential and then loosely by DFT, which in a few left the potential's cell as it was.", "In our tests the cohesive energies of 22 transition metals missed by 0.4 eV per atom on average, and a compound carries its elements' errors in proportion.", "The states at the Fermi level are averaged over about 0.1 eV.", "A label such as Ca1 counts that element's sites, in the structure's order.", "The formation energy is relative to fcc Ca, fcc Au and hcp Zn.", "Our list of phases has no other structure of this formula, so none was compared."], "values": {"formation_energy_eV_per_atom": -0.708, "energy_above_hull_meV_per_atom": 12, "cohesive_energy_eV_per_atom": 3.22, "band_gap_eV": 0.0, "states_at_fermi_level_per_eV_per_atom": 0.54, "unenhanced_sommerfeld_coefficient_mJ_per_K2_per_mol_of_atoms": 1.28, "density_g_per_cm3": 6.67, "volume_Å3_per_atom": 25.41, "magnetic_order": "none", "formation_energy_with_spin_orbit_eV_per_atom": -0.718, "band_gap_with_spin_orbit_eV": 0.0, "states_at_fermi_level_with_spin_orbit_per_eV_per_atom": 0.56, "dimensions_of_bonding": 3, "is_polar": true, "nearest_neighbours_Å": {"Au–Zn": 2.69, "Au–Au": 2.89, "Ca–Au": 3.05}, "neighbours": {"Ca1": "3 Au (1 at 3.07 and 2 at 3.10 Å), 4 Zn at 3.15 Å and 6 Ca (4 at 3.89 and 2 at 3.93 Å)", "Ca2": "5 Au (1 at 3.05 and 4 at 3.15 Å), 2 Zn at 3.12 Å and 6 Ca (4 at 3.85 and 2 at 3.93 Å)", "Ca3": "7 Au (4 at 3.10, 2 at 3.21 and 1 at 3.26 Å) and 6 Ca (2 at 3.84 and 4 at 3.85 Å)", "Ca4": "6 Au (4 at 3.09 and 2 at 3.17 Å), 1 Zn at 3.31 Å and 6 Ca (2 at 3.84 and 4 at 3.89 Å)", "Au1 and Au2": "2 Au at 2.89 Å and 7 Ca at 3.05 to 3.21 Å", "Au3": "2 Zn at 2.69 Å (113° apart) and 7 Ca (2 at 3.10, 4 at 3.15 and 1 at 3.26 Å)", "Zn": "2 Au at 2.69 Å (113° apart) and 7 Ca (2 at 3.12, 4 at 3.15 and 1 at 3.31 Å)"}, "lowest_mixture_of_other_formulas": [{"formula": "Ca5Au4", "space_group": "P2_1/c", "share_of_atoms": 0.562, "formation_energy_eV_per_atom": -0.795, "structure_is_from": "the Materials Project"}, {"formula": "CaAu", "space_group": "P2_1/m", "share_of_atoms": 0.25, "formation_energy_eV_per_atom": -0.853, "structure_is_by_analogy": true}, {"formula": "CaZn2", "space_group": "Imma", "share_of_atoms": 0.188, "formation_energy_eV_per_atom": -0.318, "structure_is_from": "the Materials Project"}], "energy_above_that_mixture_meV_per_atom": 12}, "structure": {"cell": {"a": 4.054, "b": 4.492, "c": 11.165}, "sites": [["Ca", "1a", 0, 0, 0], ["Ca", "1b", 0, 0.5, 0.2891], ["Ca", "1c", 0.5, 0, 0.5019], ["Ca", "1d", 0.5, 0.5, 0.7808], ["Au", "1a", 0, 0, 0.7247], ["Au", "1b", 0, 0.5, 0.5622], ["Au", "1c", 0.5, 0, 0.2103], ["Zn", "1d", 0.5, 0.5, 0.077]], "relaxed_in": "r²SCAN", "before_relaxation": {"source": "a calculated one from the Alexandria database", "space_group": "Pmm2", "cell": {"a": 4.112, "b": 4.535, "c": 11.16}, "sites": [["Ca", "1a", 0, 0, 0], ["Ca", "1b", 0, 0.5, 0.2872], ["Ca", "1c", 0.5, 0, 0.5008], ["Ca", "1d", 0.5, 0.5, 0.7802], ["Au", "1a", 0, 0, 0.7253], ["Au", "1b", 0, 0.5, 0.5604], ["Au", "1c", 0.5, 0, 0.211], ["Zn", "1d", 0.5, 0.5, 0.0737]]}}, "notes_on_the_results": {"notes": ["The relaxed crystal is itself among the listed phases, one from Alexandria.", "No lower state came from starting with parallel or opposed spins."]}, "run_times": {"relaxation_and_ground_state": ["The learned potential PET-MAD, first guess at the structure, which DFT may not use (8 atoms): 9 s on 4 vCPUs (AMD EPYC).", "Our DFT code, r²SCAN single point, 13 runs (8 atoms): from 17 s (168 k-points, light settings) to 46 s (168 k-points, spin-polarised, light settings) on 4 vCPUs (AMD EPYC), summing to 8.2 min.", "Our DFT code, r²SCAN relaxation, 2 runs (8 atoms): 16 s (192 k-points, 6 steps) and 20 s (432 k-points, 5 steps) on 16 vCPUs (AMD EPYC).", "Our DFT code, r²SCAN single point with band energies (8 atoms, 240 k-points, bands at 225 k-points): 31 s on 16 vCPUs (Intel Xeon).", "Our DFT code, r²SCAN single point with density of states (8 atoms, 147 k-points, 1,176-point k-mesh for the density of states): 9 s on 16 vCPUs (AMD EPYC).", "Our DFT code, r²SCAN+SOC single point with density of states (8 atoms, 147 k-points, 1,176-point k-mesh for the density of states): 32 s on 16 vCPUs (AMD EPYC).", "Together these used 62 vCPU-minutes."]}}